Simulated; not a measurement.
{"formula": "Sm2O2Te", "space_group": "I4/mmm", "property": "band gap", "method": {"name": "HSE06, without phonons or spin–orbit coupling, but for the values that name the coupling", "program": "our DFT code", "known_error": "In our tests on six semiconductors with 4f electrons in the core, HSE06's gap was narrower than the measured one, mostly an edge of absorption, by 0.35 eV on average and by up to 0.6."}, "notes": ["HSE06's band edges were sought on its k-mesh, at points where the ground state's bands lie at or near their edges, and where its own levels pointed to a narrower gap. So a place that symmetry doesn't fix is usually taken from those bands, and is only rough.", "Real 4f levels can lie within the gap, and absorb light below it.", "Coordinates of k are in the reciprocal axes of the conventional cell.", "The remaining notes are on the crystal's structure and ground state.", "Sm is calculated as trivalent, with its 4f electrons held in the core, so their moment and levels are left out. Its PAW file is pslibrary's, regenerated with an added f projector that was set by agreement with VASP.", "The ground state's values with spin–orbit coupling are our DFT code's without it, plus the changes that VASP finds in r²SCAN, since our DFT code can't add it with our PAW files that hold 4f electrons in the core."], "values": {"band_gap_eV": 2.06, "gap_type": "indirect", "valence_top_at": "near k = (0.4, 0, 0)", "conduction_bottom_at": "zone-boundary point k = (0.5, 0.5, 0)", "least_direct_gap_eV": 2.97, "least_direct_gap_at": "zone-boundary point k = (0, 0, 1)", "band_gap_with_spin_orbit_eV": 2.01, "least_direct_gap_with_spin_orbit_eV": 2.68}, "structure": {"cell": {"a": 4.003, "c": 12.748}, "sites": [["Sm", "4e", 0, 0, 0.339], ["O", "4d", 0, 0.5, 0.25], ["Te", "2a", 0, 0, 0]], "relaxed_in": "r²SCAN", "starting_structure": "a measured one from the Crystallography Open Database"}, "ground_state": {"method": "r²SCAN", "program": "our DFT code", "energy_above_hull_meV_per_atom": 0, "band_gap_eV": 1.8, "band_gap_with_spin_orbit_eV": 1.75, "magnetic_order_without_4f_moments": "none"}, "notes_on_the_results": {"notes": ["The gap with spin–orbit coupling is HSE06's, less the 0.05 eV that the coupling takes from the gap in VASP's r²SCAN on this structure. That is only an estimate. The least direct gap with it is estimated in the same way. The coupling can't be added in our DFT code, since our PAW files with 4f electrons in the core are only scalar-relativistic."]}, "run_times": {"this_property": ["Our DFT code, HSE06 single point with band energies (5 atoms, 147 k-points, bands at 5 k-points): 69 s on 16 vCPUs (AMD EPYC)."]}}